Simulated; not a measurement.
{"formula": "Hg2Co2O2(SO4)2·H2O", "space_group": "Pbcm", "property": "orbital make-up of the electronic states", "method": {"name": "r²SCAN+U (U = 2.3 eV on Co), with Löwdin's projections of the states", "program": "our DFT code", "known_error": "In our tests on eleven compounds of Cr to Ni, VASP's U, which acts on other orbitals than our DFT code's, gave the d states 1 to 9 points more of the valence edge, in one made the lowest empty state another band's, and moved the d states' centre up by up to 0.4 eV and the anion's p down by up to 0.6 in the five where those were compared, while another choice of orbitals often changes a share by 10 to 60% of itself."}, "notes": ["Our DFT code projects the states on free atoms' orbitals, made orthogonal by Löwdin's method, and our own script averages over energy, so counts and shares are approximate.", "A shell's centre is the mean energy of the middle 80% of its filled states, over all its element's atoms, and its marks are the means around their 10% and 90% points. Its count includes its share of the bonds, so a formally empty shell has one too.", "What a shell has below the lowest energy that is counted, as in the 2s bands of N, O and F, is left out, so its count can be short.", "Energies are from the valence-band top, and states are counted down to −12 eV, or −17 for Hg 5d. A shell may have gaps between its marks, so its centre is a mean and needn't be a level. Weight in a distant band can pull a mark far out, and the centre too.", "The U lowers the filled states of the shell that it acts on and raises the empty ones, so these figures depend on its size.", "The shares of the highest filled and the lowest empty state are means over any states that are degenerate with them. Those within 0.3 eV can differ, since a flatter band nearby can outweigh that state.", "These states are calculated without spin–orbit coupling, which would split Hg 5d.", "The remaining notes are on the crystal's structure and ground state.", "In our tests on oxides, the gap in r²SCAN with a U missed measured ones by 0.5 eV on average, and was about as often too wide as too narrow.", "r²SCAN+U can choose the wrong magnetic order, or give one to a crystal that really has none."], "caution": "Some of these results are doubtful; see the notes after them.", "structure": {"cell": {"a": 6.106, "b": 11.285, "c": 13.042}, "sites": [["Hg", "4d", 0.0267, 0.1726, 0.25], ["Hg", "4d", 0.2959, 0.9221, 0.25], ["Co", "8e", 0.4775, 0.6694, 0.1257], ["H", "8e", 0.1922, 0.6914, 0.5296], ["S", "8e", 0.2325, 0.0884, 0.578], ["O", "4c", 0.7046, 0.25, 0], ["O", "4d", 0.2827, 0.7378, 0.25], ["O", "4d", 0.3357, 0.1034, 0.25], ["O", "8e", 0.0077, 0.13, 0.5964], ["O", "8e", 0.253, 0.5336, 0.1192], ["O", "8e", 0.2871, 0.0914, 0.0323], ["O", "8e", 0.3871, 0.1649, 0.6364]], "relaxed_in": "r²SCAN+U (U = 2.3 eV on Co)", "starting_structure": "a measured one from the Crystallography Open Database"}, "values": {"filled_shells": {"Hg 5d": {"electrons_per_atom": 9.7, "centre_eV": -5.37, "lower_mark_eV": -6.8, "upper_mark_eV": -3.3}, "Co 3d": {"electrons_per_atom": 7.2, "centre_eV": -2.27, "lower_mark_eV": -5.1, "upper_mark_eV": -0.2}, "H 1s": {"electrons_per_atom": 0.4, "centre_eV": -7.96, "lower_mark_eV": -9.6, "upper_mark_eV": -5.4}, "S 3p": {"electrons_per_atom": 1.2, "centre_eV": -6.69, "lower_mark_eV": -7.8, "upper_mark_eV": -3.6}, "O 2p": {"electrons_per_atom": 5.0, "centre_eV": -3.61, "lower_mark_eV": -7.6, "upper_mark_eV": -0.9}}, "shares_within_0.3_eV_of_the_valence_band_top_percent": {"Co 3d": 63, "O 2p": 34, "Hg 5d": 1, "the rest": 3}, "shares_within_0.3_eV_of_the_conduction_band_bottom_percent": {"O 2p": 19, "Hg 5d": 8, "Co 3d": 3, "the rest": 70}, "shares_of_the_highest_filled_state_percent": {"Co 3d": 62, "O 2p": 36, "Hg 5d": 1, "the rest": 1}, "shares_of_the_lowest_empty_state_percent": {"O 2p": 16, "Hg 5d": 9, "Co 3d": 2, "the rest": 72}}, "ground_state": {"method": "r²SCAN+U", "program": "our DFT code", "energy_above_hull_meV_per_atom": 0, "magnetic_order": "antiferromagnetic"}, "notes_on_the_results": {"notes": ["The rest of the states lies in shells that aren't named, such as most elements' outer s, or in no orbital, as between the atoms. At the conduction-band bottom it is so large that the named shells are a poor description. Most metals' empty p shells aren't projected on, so their neighbours' counts and shares take in part of that weight.", "The remaining notes are on the crystal's structure and ground state.", "The electrons with a U may settle in several states, and this is the lowest that a search found in this cell."]}, "run_times": {"this_property": ["Our DFT code, r²SCAN+U single point with density of states (152 atoms, 3×3×3 k-mesh, 5×5×5 k-mesh for the density of states, spin-polarised): 18 min on 32 vCPUs (Intel Xeon)."]}}